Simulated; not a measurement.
{"material": "monolayer MoSSe (Se side down) on TaN(110)", "family": "contacts to monolayer semiconductors", "design": {"channel": "Se-down-MoSSe", "contact": "TaN", "face": "(110)"}, "system": "monolayer MoSSe (Se side down) on TaN(110)", "channel": "MoSSe (Se side down)", "contact": "TaN", "contact_structure": "rock salt", "contact_face": "(110)", "method": "One unstrained sheet on a slab of the contact, relaxed in r²SCAN+rVV10 by our DFT code, with 0.1 eV of Gaussian smearing, from a structure that the learned potential PET-MAD had chosen and relaxed. The free sheet's HSE06 band edges, with spin–orbit shifts from r²SCAN in VASP, are placed by the electrostatic potential at the sheet's innermost atoms. The values are the cells' weighted mean.", "check_against_measurements": {"summary": "Against published spectra of 18 monolayers on clean conductors (such as those of Bruix et al.), hole barriers were 0.20 eV off (root mean square, and 0.64 at worst), and the change from one channel to another 0.13 eV off, while three monolayer transistors' electron barriers (Xing et al. and Liu et al.) were 0.16 to 0.63 eV under the calculated ones. The change from one contact to another is much less sure: in those spectra it was 0.23 eV off, no better than predicting no change (0.20), and in devices, mostly of thicker flakes that were calculated as one sheet, it was 0.34 eV off against 0.42, a gain that rests on one laboratory's series, with only 5 of 14 large calculated changes measured at half their size or more. One more measured contact gave no result, as its relaxation didn't settle. A later comparison, with one spectrum each of MoSSe, WSSe, PtTe₂, phosphorene, arsenene and PbI₂ (such as that of Sakano et al.), was worse: their hole barriers were 0.38 eV off (0.73 for phosphorene), and a change of channel 0.41 eV, against 0.73 for predicting none. Beyond those, only the dichalcogenides of Mo and W, PtSe₂, InSe and GaSe were compared. The other properties, the metallic compounds and most of the other contacts weren't.", "properties": {"electron barrier": {"bar": "missed, with an error of 0.23 eV in a change of contact in spectra, against 0.20 for predicting no change, though it met the bar in devices and, over all the spectra, for a change of channel", "least_change_taken_as_resolved": "0.45 eV"}, "hole barrier": {"bar": "missed, with an error of 0.23 eV in a change of contact in spectra, against 0.20 for predicting no change, though it met the bar in devices and, over all the spectra, for a change of channel", "least_change_taken_as_resolved": "0.45 eV"}}, "failed": {"a barrier's change between two contacts, against spectra": "an error in a change of 0.23 eV, against a bar of 0.40 and 0.20 for predicting no change, though it beat that against devices"}}, "limits": "This is an ideal, clean and static contact to an undoped sheet, unlike a metal that is evaporated straight onto one. The free sheet's edges are moved rigidly, which leaves out the contact's screening of the gap and the mixing of their states. Barriers read from transistors can be far lower. Only pure Fe, Co and Ni have spin, and no charge density wave is looked for, though a contact's free top layer can relax into one. The sheet can shift one thin slab's work function by up to about 0.3 eV.", "notes": ["its edges are moved with the potential at its middle, so once carriers enter a band that lies on one side, the barriers can be off by about 0.3 eV"], "caution": "Some of these results are doubtful; see the notes after them.", "definitions": "The electron barrier is the sheet's conduction edge less the Fermi level, and the hole barrier the Fermi level less its valence edge. The spacing is between the two facing planes of atoms. The work of separation parts the two without letting either relax.", "free_sheet": {"structure": "Janus 2H", "lattice_A": [3.237, 3.237], "ionisation_energy_eV": 5.588, "electron_affinity_eV": 3.641}, "values": {"electron_barrier_eV": 0.572, "hole_barrier_eV": 1.375, "work_function_of_slab_underside_eV": 4.351, "vacuum_level_change_on_adding_sheet_eV": 0.574, "rigid_work_of_separation_J_per_m2": 1.305, "spacing_between_outer_planes_A": 2.616}, "cells": [{"contact_thickness": "6 planes", "contact_strains": [0.0434, -0.0416], "area_A2": 54.43, "weight": 0.5, "values": {"electron_barrier_eV": 0.56, "hole_barrier_eV": 1.388, "work_function_of_slab_underside_eV": 4.188, "vacuum_level_change_on_adding_sheet_eV": 0.725, "rigid_work_of_separation_J_per_m2": 1.281, "spacing_between_outer_planes_A": 2.619}, "largest_force_eV_per_A": 0.037, "structure_from_learned_potential": {"cell_A": [[3.237, 0.0, 0.0], [0.0, 16.818, 0.0], [0.0, 0.0, 27.706]], "symbols": ["Mo", "S", "Se", "Mo", "S", "Se", "Mo", "S", "Se", "Mo", "S", "Se", "Mo", "S", "Se", "Mo", "S", "Se", "Ta", "Ta", "Ta", "Ta", "N", "N", "N", "N", "Ta", "Ta", "Ta", "Ta", "N", "N", "N", "N", "Ta", "Ta", "Ta", "Ta", "N", "N", "N", "N", "Ta", "Ta", "Ta", "Ta", "N", "N", "N", "N", "Ta", "Ta", "Ta", "Ta", "N", "N", "N", "N", "Ta", "Ta", "Ta", "Ta", "N", "N", "N", "N"], "positions_A": [[0.002, 2.315, 19.16], [0.002, 4.165, 20.706], [0.002, 4.162, 17.426], [1.621, 5.074, 19.157], [1.621, 6.982, 20.673], [1.622, 6.873, 17.46], [0.003, 7.836, 19.088], [0.003, 9.89, 20.363], [0.004, 9.488, 17.223], [1.622, 10.675, 18.726], [1.618, 12.591, 20.184], [1.618, 12.529, 16.855], [0.0, 13.556, 18.719], [0.002, 15.252, 20.462], [0.003, 15.635, 17.296], [1.621, 16.352, 19.049], [1.62, 18.138, 20.679], [1.621, 18.265, 17.471], [-0.003, 12.599, 14.612], [-0.003, 8.436, 14.585], [-0.002, 4.197, 14.657], [-0.003, -0.032, 14.592], [-0.002, 2.075, 14.765], [-0.003, 14.67, 14.644], [-0.004, 10.534, 14.639], [-0.002, 6.322, 14.774], [1.614, 14.723, 13.34], [1.613, 10.503, 13.33], [1.615, 6.305, 13.426], [1.616, 2.094, 13.423], [1.619, 4.2, 13.141], [1.618, 0.009, 13.11], [1.619, 12.615, 13.065], [1.617, 8.391, 13.1], [0.0, 0.0, 11.519], [0.0, 12.614, 11.519], [0.0, 8.409, 11.519], [0.0, 4.204, 11.519], [0.0, 6.307, 11.755], [0.0, 2.102, 11.755], [0.0, 14.716, 11.755], [0.0, 10.511, 11.755], [1.618, 2.102, 10.24], [1.618, 14.716, 10.24], [1.618, 10.511, 10.24], [1.618, 6.307, 10.24], [1.618, 8.409, 9.998], [1.618, 4.204, 9.998], [1.618, 16.818, 9.998], [1.618, 12.614, 9.998], [3.237, 4.204, 8.37], [3.237, 0.0, 8.37], [3.237, 12.614, 8.37], [3.237, 8.409, 8.37], [0.0, 10.511, 8.67], [0.0, 6.307, 8.67], [0.0, 2.102, 8.67], [0.0, 14.716, 8.67], [1.618, 6.307, 7.22], [1.618, 2.102, 7.22], [1.618, 14.716, 7.22], [1.618, 10.511, 7.22], [1.618, 12.614, 7.0], [1.618, 8.409, 7.0], [1.618, 4.204, 7.0], [1.618, 16.818, 7.0]]}, "structure_after_dft": {"cell_A": [[3.237, 0.0, 0.0], [0.0, 16.818, 0.0], [0.0, 0.0, 27.706]], "symbols": ["Mo", "S", "Se", "Mo", "S", "Se", "Mo", "S", "Se", "Mo", "S", "Se", "Mo", "S", "Se", "Mo", "S", "Se", "Ta", "Ta", "Ta", "Ta", "N", "N", "N", "N", "Ta", "Ta", "Ta", "Ta", "N", "N", "N", "N", "Ta", "Ta", "Ta", "Ta", "N", "N", "N", "N", "Ta", "Ta", "Ta", "Ta", "N", "N", "N", "N", "Ta", "Ta", "Ta", "Ta", "N", "N", "N", "N", "Ta", "Ta", "Ta", "Ta", "N", "N", "N", "N"], "positions_A": [[0.002, 2.332, 19.147], [0.002, 4.181, 20.696], [0.001, 4.196, 17.436], [1.62, 5.106, 19.178], [1.62, 7.019, 20.662], [1.62, 6.893, 17.436], [0.002, 7.866, 19.086], [0.002, 9.901, 20.364], [0.002, 9.516, 17.202], [1.62, 10.701, 18.758], [1.62, 12.617, 20.208], [1.62, 12.571, 16.964], [0.002, 13.565, 18.724], [0.002, 15.292, 20.44], [0.002, 15.662, 17.258], [1.62, 16.393, 19.048], [1.62, 18.173, 20.655], [1.62, 18.292, 17.428], [-0.0, 12.602, 14.496], [-0.0, 8.551, 14.605], [0.0, 4.279, 14.671], [0.0, -0.194, 14.635], [0.0, 2.049, 14.738], [0.0, 14.581, 14.722], [-0.0, 10.599, 14.695], [0.0, 6.426, 14.787], [1.618, 14.805, 13.387], [1.618, 10.447, 13.381], [1.619, 6.217, 13.523], [1.619, 2.133, 13.571], [1.618, 4.144, 13.155], [1.618, 0.12, 13.113], [1.618, 12.623, 13.108], [1.618, 8.293, 13.114], [0.0, 0.0, 11.544], [0.0, 12.614, 11.544], [0.0, 8.409, 11.544], [0.0, 4.204, 11.544], [0.0, 6.307, 11.744], [0.0, 2.102, 11.744], [0.0, 14.716, 11.744], [0.0, 10.511, 11.744], [1.618, 2.102, 10.215], [1.618, 14.716, 10.215], [1.618, 10.511, 10.215], [1.618, 6.307, 10.215], [1.618, 8.409, 10.005], [1.618, 4.204, 10.005], [1.618, 16.818, 10.005], [1.618, 12.614, 10.005], [3.237, 4.204, 8.324], [3.237, 0.0, 8.324], [3.237, 12.614, 8.324], [3.237, 8.409, 8.324], [0.0, 10.511, 8.644], [0.0, 6.307, 8.644], [0.0, 2.102, 8.644], [0.0, 14.716, 8.644], [1.618, 6.307, 7.233], [1.618, 2.102, 7.233], [1.618, 14.716, 7.233], [1.618, 10.511, 7.233], [1.618, 12.614, 6.97], [1.618, 8.409, 6.97], [1.618, 4.204, 6.97], [1.618, 16.818, 6.97]]}}, {"contact_thickness": "7 planes", "contact_strains": [0.0434, -0.0416], "area_A2": 54.43, "weight": 0.5, "values": {"electron_barrier_eV": 0.584, "hole_barrier_eV": 1.363, "work_function_of_slab_underside_eV": 4.514, "vacuum_level_change_on_adding_sheet_eV": 0.424, "rigid_work_of_separation_J_per_m2": 1.329, "spacing_between_outer_planes_A": 2.614}, "largest_force_eV_per_A": 0.039, "structure_from_learned_potential": {"cell_A": [[3.237, 0.0, 0.0], [0.0, 16.818, 0.0], [0.0, 0.0, 29.274]], "symbols": ["Mo", "S", "Se", "Mo", "S", "Se", "Mo", "S", "Se", "Mo", "S", "Se", "Mo", "S", "Se", "Mo", "S", "Se", "Ta", "Ta", "Ta", "Ta", "N", "N", "N", "N", "Ta", "Ta", "Ta", "Ta", "N", "N", "N", "N", "Ta", "Ta", "Ta", "Ta", "N", "N", "N", "N", "Ta", "Ta", "Ta", "Ta", "N", "N", "N", "N", "Ta", "Ta", "Ta", "Ta", "N", "N", "N", "N", "Ta", "Ta", "Ta", "Ta", "N", "N", "N", "N", "Ta", "Ta", "Ta", "Ta", "N", "N", "N", "N"], "positions_A": [[0.005, 2.33, 20.728], [0.004, 4.178, 22.274], [0.004, 4.174, 18.989], [1.622, 5.085, 20.724], [1.621, 6.996, 22.239], [1.623, 6.885, 19.028], [0.004, 7.851, 20.654], [0.003, 9.904, 21.929], [0.004, 9.496, 18.784], [1.622, 10.683, 20.291], [1.621, 12.608, 21.74], [1.619, 12.538, 18.415], [0.003, 13.581, 20.28], [0.004, 15.268, 22.023], [0.005, 15.657, 18.848], [1.623, 16.366, 20.608], [1.622, 18.148, 22.244], [1.623, 18.284, 19.039], [-0.002, 12.601, 16.202], [-0.002, 8.434, 16.167], [-0.002, 4.197, 16.243], [-0.003, -0.03, 16.175], [-0.002, 2.076, 16.341], [-0.003, 14.67, 16.217], [-0.003, 10.536, 16.214], [-0.001, 6.324, 16.347], [1.615, 14.721, 14.893], [1.615, 10.505, 14.885], [1.617, 6.307, 14.974], [1.616, 2.094, 14.974], [1.619, 4.201, 14.712], [1.617, 0.007, 14.684], [1.618, 12.614, 14.638], [1.617, 8.395, 14.674], [0.0, 0.0, 13.064], [0.0, 12.614, 13.064], [0.0, 8.409, 13.064], [0.0, 4.204, 13.064], [0.0, 6.307, 13.354], [0.0, 2.102, 13.354], [0.0, 14.716, 13.354], [0.0, 10.511, 13.354], [1.618, 2.102, 11.852], [1.618, 14.716, 11.852], [1.618, 10.511, 11.852], [1.618, 6.307, 11.852], [1.618, 8.409, 11.517], [1.618, 4.204, 11.517], [1.618, 16.818, 11.517], [1.618, 12.614, 11.517], [3.237, 4.204, 10.035], [3.237, 0.0, 10.035], [3.237, 12.614, 10.035], [3.237, 8.409, 10.035], [0.0, 10.511, 10.152], [0.0, 6.307, 10.152], [0.0, 2.102, 10.152], [0.0, 14.716, 10.152], [1.618, 6.307, 8.373], [1.618, 2.102, 8.373], [1.618, 14.716, 8.373], [1.618, 10.511, 8.373], [1.618, 12.614, 8.611], [1.618, 8.409, 8.611], [1.618, 4.204, 8.611], [1.618, 16.818, 8.611], [0.0, 8.409, 7.217], [0.0, 4.204, 7.217], [0.0, 16.818, 7.217], [0.0, 12.614, 7.217], [3.237, 14.716, 7.0], [3.237, 10.511, 7.0], [3.237, 6.307, 7.0], [3.237, 2.102, 7.0]]}, "structure_after_dft": {"cell_A": [[3.237, 0.0, 0.0], [0.0, 16.818, 0.0], [0.0, 0.0, 29.274]], "symbols": ["Mo", "S", "Se", "Mo", "S", "Se", "Mo", "S", "Se", "Mo", "S", "Se", "Mo", "S", "Se", "Mo", "S", "Se", "Ta", "Ta", "Ta", "Ta", "N", "N", "N", "N", "Ta", "Ta", "Ta", "Ta", "N", "N", "N", "N", "Ta", "Ta", "Ta", "Ta", "N", "N", "N", "N", "Ta", "Ta", "Ta", "Ta", "N", "N", "N", "N", "Ta", "Ta", "Ta", "Ta", "N", "N", "N", "N", "Ta", "Ta", "Ta", "Ta", "N", "N", "N", "N", "Ta", "Ta", "Ta", "Ta", "N", "N", "N", "N"], "positions_A": [[0.002, 2.332, 20.718], [0.002, 4.182, 22.266], [0.002, 4.196, 19.004], [1.621, 5.11, 20.75], [1.621, 7.021, 22.235], [1.621, 6.89, 19.008], [0.002, 7.864, 20.657], [0.003, 9.905, 21.928], [0.003, 9.509, 18.769], [1.621, 10.703, 20.32], [1.621, 12.621, 21.767], [1.622, 12.575, 18.535], [0.003, 13.572, 20.282], [0.003, 15.296, 22.003], [0.003, 15.675, 18.821], [1.621, 16.401, 20.614], [1.621, 18.175, 22.226], [1.621, 18.3, 18.994], [-0.0, 12.606, 16.047], [0.0, 8.564, 16.194], [0.0, 4.267, 16.262], [0.0, -0.188, 16.222], [0.0, 2.048, 16.302], [0.0, 14.591, 16.285], [-0.0, 10.604, 16.266], [0.001, 6.419, 16.355], [1.618, 14.8, 14.948], [1.618, 10.45, 14.941], [1.619, 6.233, 15.096], [1.619, 2.139, 15.11], [1.619, 4.167, 14.722], [1.618, 0.11, 14.679], [1.618, 12.623, 14.652], [1.619, 8.306, 14.673], [0.0, 0.0, 13.096], [0.0, 12.614, 13.096], [0.0, 8.409, 13.096], [0.0, 4.204, 13.096], [0.0, 6.307, 13.346], [0.0, 2.102, 13.346], [0.0, 14.716, 13.346], [0.0, 10.511, 13.346], [1.618, 2.102, 11.793], [1.618, 14.716, 11.793], [1.618, 10.511, 11.793], [1.618, 6.307, 11.793], [1.618, 8.409, 11.527], [1.618, 4.204, 11.527], [1.618, 16.818, 11.527], [1.618, 12.614, 11.527], [3.237, 4.204, 9.978], [3.237, 0.0, 9.978], [3.237, 12.614, 9.978], [3.237, 8.409, 9.978], [0.0, 10.511, 10.224], [0.0, 6.307, 10.224], [0.0, 2.102, 10.224], [0.0, 14.716, 10.224], [1.618, 6.307, 8.592], [1.618, 2.102, 8.592], [1.618, 14.716, 8.592], [1.618, 10.511, 8.592], [1.618, 12.614, 8.487], [1.618, 8.409, 8.487], [1.618, 4.204, 8.487], [1.618, 16.818, 8.487], [0.0, 8.409, 7.192], [0.0, 4.204, 7.192], [0.0, 16.818, 7.192], [0.0, 12.614, 7.192], [3.237, 14.716, 7.085], [3.237, 10.511, 7.085], [3.237, 6.307, 7.085], [3.237, 2.102, 7.085]]}}], "notes_on_the_results": {"notes": ["the sheet is polar, so its ionisation energy and affinity are those of the side that faces the contact; on the free sheet's far side the vacuum level differs from that side's by +0.74 eV, in r²SCAN", "the sheet is chemically bound, by over 1 J/m², so mixed states may lie in its gap, and the barriers only say where the free sheet's edges would lie"]}, "run_times": ["starting structure from the learned potential PET-MAD, 2 runs (66 to 74 atoms): 67 to 85 s each on 16 vCPUs (AMD EPYC).", "r²SCAN+rVV10 relaxation in our DFT code, 2 runs (66 to 74 atoms): 713 to 1,026 s each on 16 vCPUs (AMD EPYC).", "r²SCAN+rVV10 single point in our DFT code (66 atoms): 152 s on 16 vCPUs (AMD EPYC).", "r²SCAN+rVV10 single points on the whole and its two parts in our DFT code, 2 runs (66 to 74 atoms): 156 to 306 s each on 16 vCPUs (AMD EPYC, Intel Xeon).", "r²SCAN+rVV10 single point in our DFT code (74 atoms): 84 s on 60 vCPUs (Intel Xeon)."]}